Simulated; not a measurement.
{"formula": "LaRu2", "space_group": "Fd-3m", "property": "relaxed structure and ground state", "method": {"name": "PBE", "program": "VASP 6.6.1", "in_general": "The crystal is relaxed with density functional theory in VASP, a plane-wave PAW code, using PBE, a GGA functional, with spin. DFT starts from a learned potential's guess (PET-MAD or PET-OMat) where that lies near the starting structure, and from the starting structure too where the guess goes far. A few collinear magnetic orders are tried wherever a moment survives, and the relaxation keeps the starting symmetry unless such an order lowers it. All this is at 0 K, for perfectly ordered crystals, without zero-point energy, spin–orbit coupling, a Hubbard U or long-range dispersion forces. VASP gives the energies, forces and stresses, and our own optimiser moves the atoms and the cell, with the stress corrected for the finite cutoff."}, "structure": {"origin_choice": 2, "cell": {"a": 7.711}, "sites": [["La", "8a", 0.125, 0.125, 0.125], ["Ru", "16d", 0.5, 0.5, 0.5]], "relaxed_in": "PBE", "starting_structure": "a measured one from the Crystallography Open Database", "before_relaxation": {"space_group": "Fd-3m", "origin_choice": 2, "cell": {"a": 7.71}, "sites": [["La", "8a", 0.125, 0.125, 0.125], ["Ru", "16d", 0.5, 0.5, 0.5]]}}, "values": {"volume_Å3_per_atom": 19.1, "density_g_per_cm3": 9.88, "formation_energy_eV_per_atom": -0.087, "band_gap_eV": 0.0, "magnetic_order": "none"}, "measured": ["Measured at an unlisted temperature: a = 7.710 Å (Dewees et al., Journal of the Less-Common Metals 86, L9, 1982; COD 1523459). The relaxed volume is the same."], "notes_on_the_results": {"notes": ["Relaxed LaRu₂: space group Fd-3m, 6 atoms in the primitive cell, 19.10 Å³ per atom, 9.88 g/cm³", "Neighbours: La has 12 Ru at 3.20 Å and 4 La at 3.34 Å. Ru has 6 Ru at 2.73 Å and 6 La at 3.20 Å [icosahedron].", "Formation energy: −0.087 eV per atom, from double hcp La (space group P6_3/mmc) and hcp Ru (space group P6_3/mmc).", "Magnetism: no moments. No lower state came from starting with parallel or opposed spins.", "Band gap (PBE): none, so it is a metal. The density of states at the Fermi level, averaged over about 0.1 eV, is 1.34 per eV per atom."]}, "run_times": {"this_calculation": ["VASP, PBE single point, 9 runs (6 atoms): from 15 s (4×4×4 k-mesh, spin-polarised, light settings) to 83 s (6×6×6 k-mesh, spin-polarised, light settings) on 16 vCPUs, summing to 7.3 min.", "The learned potential PET-OMat, finite-difference Hessian to precondition DFT's relaxation (6 atoms): 6 s on 4 vCPUs (AMD EPYC).", "VASP, PBE relaxation (6 atoms, 6×6×6 k-mesh, 3 steps): 60 s on 16 vCPUs (AMD EPYC).", "VASP, PBE single point with band energies (6 atoms, 7×7×7 k-mesh, bands at 45 k-points): 64 s on 16 vCPUs (AMD EPYC).", "Together these used 2.5 vCPU-hours."]}}